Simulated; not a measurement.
{"formula": "BaCu2(TeO3)2Cl2", "space_group": "P2_1", "property": "orbital make-up of the electronic states", "method": {"name": "r²SCAN+U (U = 3 eV on Cu), with Löwdin's projections of the states", "program": "our DFT code", "known_error": "In our tests on eleven compounds of Cr to Ni, VASP's U, which acts on other orbitals than our DFT code's, gave the d states 1 to 9 points more of the valence edge, in one made the lowest empty state another band's, and moved the d states' centre up by up to 0.4 eV and the anion's p down by up to 0.6 in the five where those were compared, while another choice of orbitals often changes a share by 10 to 60% of itself."}, "notes": ["Our DFT code projects the states on free atoms' orbitals, made orthogonal by Löwdin's method, and our own script averages over energy, so counts and shares are approximate.", "A shell's centre is the mean energy of the middle 80% of its filled states, over all its element's atoms, and its marks are the means around their 10% and 90% points. Its count includes its share of the bonds, so a formally empty shell has one too.", "What a shell has below the lowest energy that is counted, as in the 2s bands of N, O and F, is left out, so its count can be short.", "Energies are from the valence-band top, and states are counted down to −12 eV, or −17 for Ba 5p and Te 5s. A shell may have gaps between its marks, so its centre is a mean and needn't be a level. Weight in a distant band can pull a mark far out, and the centre too.", "The U lowers the filled states of the shell that it acts on and raises the empty ones, so these figures depend on its size.", "The shares of the highest filled and the lowest empty state are means over any states that are degenerate with them. Those within 0.3 eV can differ, since a flatter band nearby can outweigh that state.", "The rest of the states lies in shells that aren't named, such as most elements' outer s, or in no orbital, as between the atoms. Most metals' empty p shells aren't projected on, so their neighbours' counts and shares take in part of that weight.", "The empty d shell of Ba is projected on for the shares, and not for the counts.", "The d shell of Ba is wide enough to take in part of the neighbours' states, so its weight in the filled states can be too high.", "These states are calculated without spin–orbit coupling, which would split Ba 5p and Te 5p.", "The remaining notes are on the crystal's structure and ground state.", "In our tests on ten oxides and oxychlorides of divalent Cu, the gap in r²SCAN with a U missed measured ones by 0.4 eV on average, and was from 1.0 too narrow to 0.4 too wide.", "r²SCAN+U can choose the wrong magnetic order, or give one to a crystal that really has none."], "caution": "The crystal's structure or ground state is in some doubt; see the notes after the results.", "structure": {"cell": {"a": 7.452, "b": 7.487, "c": 8.291, "beta": 97.6}, "sites": [["Ba", "2a", 0.137, 0, 0.0688], ["Cu", "2a", 0.3095, 0.0287, 0.5981], ["Cu", "2a", 0.3604, 0.5014, 0.0873], ["Te", "2a", 0.1321, 0.3719, 0.3914], ["Te", "2a", 0.3427, 0.6517, 0.7673], ["Cl", "2a", 0.1146, 0.2572, 0.7629], ["Cl", "2a", 0.4495, 0.7317, 0.376], ["O", "2a", 0.1221, 0.845, 0.6317], ["O", "2a", 0.1542, 0.3878, 0.1678], ["O", "2a", 0.1862, 0.1267, 0.3985], ["O", "2a", 0.1989, 0.6638, 0.9409], ["O", "2a", 0.4466, 0.8857, 0.767], ["O", "2a", 0.4763, 0.0679, 0.0668]], "relaxed_in": "r²SCAN+U (U = 3 eV on Cu)", "starting_structure": "a calculated one from the Materials Project"}, "values": {"filled_shells": {"Ba 5p": {"electrons_per_atom": 5.9, "centre_eV": -10.49, "lower_mark_eV": -10.7, "upper_mark_eV": -9.3}, "Cu 3d": {"electrons_per_atom": 9.2, "centre_eV": -3.29, "lower_mark_eV": -5.3, "upper_mark_eV": -1.3}, "Te 5s": {"electrons_per_atom": 1.3, "centre_eV": -8.13, "lower_mark_eV": -10.3, "upper_mark_eV": -1.1}, "Te 5p": {"electrons_per_atom": 1.9, "centre_eV": -4.09, "lower_mark_eV": -6.0, "upper_mark_eV": -1.1}, "Cl 3p": {"electrons_per_atom": 5.7, "centre_eV": -1.54, "lower_mark_eV": -3.3, "upper_mark_eV": -0.6}, "O 2p": {"electrons_per_atom": 5.1, "centre_eV": -2.72, "lower_mark_eV": -6.0, "upper_mark_eV": -0.7}}, "shares_within_0.3_eV_of_the_valence_band_top_percent": {"O 2p": 60, "Cu 3d": 14, "Cl 3p": 13, "Te 5p": 5, "Te 5s": 4, "Ba 5d": 1, "the rest": 3}, "shares_within_0.3_eV_of_the_conduction_band_bottom_percent": {"Cu 3d": 64, "O 2p": 20, "Cl 3p": 8, "Te 5p": 2, "Ba 5d": 1, "the rest": 6}, "shares_of_the_highest_filled_state_percent": {"O 2p": 68, "Cu 3d": 15, "Te 5s": 6, "Te 5p": 5, "Cl 3p": 2, "Ba 5d": 1, "the rest": 4}, "shares_of_the_lowest_empty_state_percent": {"Cu 3d": 65, "O 2p": 17, "Cl 3p": 8, "Te 5p": 2, "Ba 5d": 1, "the rest": 7}}, "ground_state": {"method": "r²SCAN+U", "program": "our DFT code", "energy_above_hull_meV_per_atom": 0, "magnetic_order": "ferrimagnetic"}, "notes_on_the_results": {"notes": ["The highest energy at which Ba 5p holds most of the states is −10.32 eV, and the next band begins 0.20 eV above that.", "The remaining notes are on the crystal's structure and ground state.", "Its opposed Cu moments are equal, as in an antiferromagnet, and it counts as ferrimagnetic only because no symmetry relates their sites.", "The electrons with a U may settle in several states, and this is the lowest that a search found in this cell."]}, "run_times": {"this_property": ["Our DFT code, r²SCAN+U single point with density of states, 2 runs (26 atoms, 48 k-points, 448-point k-mesh for the density of states, spin-polarised): 6.5 to 7.4 min each on 16 vCPUs (AMD EPYC).", "Of these, the runs added for the analysis of the shells (methods run: r²SCAN+U) used 2.0 vCPU-hours.", "Of these, the runs added for the analysis of the band edges (methods run: r²SCAN+U) used 1.7 vCPU-hours.", "A calculation may also rest on runs that weren't added for it."]}}